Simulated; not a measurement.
{"formula": "Na6MnSe4", "space_group": "P6_3mc", "property": "phonon spectrum", "method": {"name": "harmonic phonons by finite displacements in r²SCAN+rVV10", "program": "The DFT code for the forces and phonopy 4.13 for the interpolation, with our own scripts for the force constants and sums", "known_error": "In our tests of r²SCAN on magnetic insulators, mostly with a U, the highest optical frequency at Γ, without any longitudinal shift, was typically 1% from the measured one and at worst 35% (17 crystals), and the entropy, which lacks the spins' part, up to 22% too low (4)."}, "notes": ["The force constants are from frozen waves at 6 distinct wavevectors, on a superlattice that is at least 14 Å across.", "Its magnetic state has less symmetry than its space group, as has any distortion that comes with it, which can split modes, and where it makes two kinds of one named point, the softer is listed.", "The LO–TO splitting is from Born charges and ε∞ found by perturbation theory with PBEsol+U, on the crystal as relaxed in PBEsol+U, with a U of 3.9 eV on Mn, so the longitudinal modes and the highest frequency are less sure than the rest.", "The optical frequencies at Γ are without the shift of the longitudinal modes.", "The sums over the modes are given whether or not the crystal survives to each temperature, and leave out anharmonicity, thermal expansion and the spins' part.", "An instability between the calculated wavevectors could be missed, as could a weak one to a uniform strain.", "The Debye temperature is that of a Debye spectrum with the same mean frequency, and can lie far from the usual one, which rests on the sound waves.", "The dispersion's lines are in the reciprocal axes of the conventional cell, and run from Γ up to the wave that doubles the primitive cell. A point with * is interpolated, which is least sure for the lowest branches, and can make a real mode imaginary. At ζ = 0 the longitudinal modes have their shift for that direction. The moments make some equivalent directions unlike. Each line is only one of those, and its indices don't say which.", "The remaining notes are on the crystal's structure and ground state.", "Without a U, the gap in r²SCAN+rVV10 of a compound with moments on an open d shell can be several times too narrow.", "r²SCAN+rVV10 can choose the wrong magnetic order, or give one to a crystal that really has none."], "structure": {"cell": {"a": 9.308, "c": 7.144}, "sites": [["Na", "6c", 0.1476, 0.8524, 0], ["Na", "6c", 0.4702, 0.5298, 0.3298], ["Mn", "2b", "1/3", "2/3", 0.7099], ["Se", "2b", "1/3", "2/3", 0.0635], ["Se", "6c", 0.1849, 0.8151, 0.6011]], "relaxed_in": "r²SCAN+rVV10", "starting_structure": "a measured one from the Crystallography Open Database"}, "values": {"has_imaginary_modes": false, "highest_frequency_cm-1": 255, "optical_frequencies_at_gamma_cm-1": [53, 53, 59, 70, 70, 70, 73, 73, 82, 82, 83, 91, 91, 104, 104, 107, 110, 111, 111, 113, 113, 115, 115, 118, 123, 124, 127, 127, 127, 133, 137, 137, 145, 145, 147, 147, 152, 154, 154, 156, 157, 157, 163, 165, 169, 169, 178, 178, 189, 192, 212, 218, 218, 218, 222, 222, 228, 228, 231, 231, 233, 240, 240], "highest_longitudinal_frequency_at_gamma_cm-1": 255, "frequencies_at_zone_boundary_cm-1": {"M": [32, 33, 40, 46, 69, 71, 71, 72, 73, 76, 84, 84, 85, 86, 91, 93, 93, 95, 104, 106, 106, 108, 109, 112, 112, 116, 116, 124, 124, 129, 132, 133, 133, 135, 135, 143, 144, 147, 150, 154, 154, 156, 158, 160, 163, 164, 164, 170, 173, 178, 180, 180, 195, 205, 218, 218, 221, 223, 224, 228, 229, 231, 233, 238, 247, 250], "A": [36, 36, 36, 36, 59, 59, 59, 59, 64, 64, 72, 72, 81, 81, 81, 81, 93, 93, 105, 105, 105, 105, 118, 118, 118, 118, 121, 121, 125, 125, 141, 141, 141, 141, 141, 141, 144, 144, 144, 144, 159, 159, 159, 159, 171, 171, 171, 171, 172, 172, 188, 188, 208, 208, 220, 220, 227, 227, 227, 227, 234, 234, 234, 234, 236, 236], "L": [40, 40, 48, 48, 52, 52, 55, 55, 69, 69, 79, 79, 88, 88, 92, 92, 96, 96, 101, 101, 104, 104, 118, 118, 118, 118, 124, 124, 125, 125, 129, 129, 136, 136, 143, 143, 144, 144, 151, 151, 159, 159, 159, 159, 165, 166, 169, 169, 176, 176, 180, 180, 193, 193, 219, 219, 227, 227, 229, 229, 233, 233, 240, 240, 242, 242]}, "dispersion_cm-1": {"(ζ, 0, 0)": {"ζ = 0": [0, 0, 0, 53, 53, 59, 70, 70, 70, 73, 73, 82, 82, 83, 91, 91, 104, 104, 107, 110, 111, 111, 113, 113, 115, 118, 118, 123, 124, 127, 127, 127, 133, 137, 145, 145, 145, 147, 152, 153, 154, 154, 156, 157, 160, 163, 165, 169, 178, 178, 187, 189, 192, 212, 218, 218, 218, 222, 222, 228, 228, 231, 233, 239, 240, 255], "ζ = 1/4*": [18, 20, 39, 49, 57, 64, 65, 72, 73, 73, 78, 83, 84, 89, 91, 92, 102, 103, 105, 107, 107, 110, 110, 111, 112, 115, 119, 121, 126, 129, 130, 131, 132, 137, 140, 142, 147, 147, 150, 152, 155, 156, 156, 159, 160, 164, 168, 168, 176, 177, 184, 186, 190, 209, 218, 219, 220, 222, 222, 229, 230, 230, 234, 237, 243, 253], "ζ = 1/2": [32, 33, 40, 46, 69, 71, 71, 72, 73, 76, 84, 84, 85, 86, 91, 93, 93, 95, 104, 106, 106, 108, 109, 112, 112, 116, 116, 124, 124, 129, 132, 133, 133, 135, 135, 143, 144, 147, 150, 154, 154, 156, 158, 160, 163, 164, 164, 170, 173, 178, 180, 180, 195, 205, 218, 218, 221, 223, 224, 228, 229, 231, 233, 238, 247, 250]}, "(ζ, ζ, 0)": {"ζ = 0": [0, 0, 0, 53, 53, 59, 70, 70, 70, 73, 73, 82, 82, 83, 91, 91, 104, 104, 107, 110, 111, 111, 113, 113, 115, 118, 118, 123, 124, 127, 127, 127, 133, 137, 145, 145, 145, 147, 152, 153, 154, 154, 156, 157, 160, 163, 165, 169, 178, 178, 187, 189, 192, 212, 218, 218, 218, 222, 222, 228, 228, 231, 233, 239, 240, 255], "ζ = 1/3*": [38, 38, 48, 55, 55, 59, 69, 74, 74, 80, 80, 89, 91, 91, 91, 93, 95, 97, 97, 104, 104, 109, 109, 109, 112, 116, 116, 123, 126, 126, 128, 132, 132, 135, 140, 140, 149, 149, 150, 153, 153, 156, 159, 160, 160, 166, 169, 169, 170, 177, 177, 182, 200, 200, 219, 219, 219, 221, 228, 228, 228, 232, 232, 243, 243, 249], "ζ = 1/2": [32, 33, 40, 46, 69, 71, 71, 72, 73, 76, 84, 84, 85, 86, 91, 93, 93, 95, 104, 106, 106, 108, 109, 112, 112, 116, 116, 124, 124, 129, 132, 133, 133, 135, 135, 143, 144, 147, 150, 154, 154, 156, 158, 160, 163, 164, 164, 170, 173, 178, 180, 180, 195, 205, 218, 218, 221, 223, 224, 228, 229, 231, 233, 238, 247, 250]}, "(0, 0, ζ)": {"ζ = 0": [0, 0, 0, 53, 53, 59, 70, 70, 70, 73, 73, 82, 82, 83, 91, 91, 104, 104, 107, 110, 111, 111, 113, 113, 115, 115, 118, 123, 124, 127, 127, 129, 137, 137, 143, 145, 145, 147, 147, 154, 154, 154, 156, 157, 157, 163, 169, 169, 178, 178, 186, 192, 197, 212, 218, 218, 218, 222, 228, 228, 231, 231, 233, 240, 240, 240], "ζ = 1/4*": [21, 21, 40, 54, 54, 62, 62, 63, 64, 64, 67, 76, 76, 80, 90, 90, 101, 103, 104, 104, 109, 109, 114, 114, 119, 119, 119, 123, 123, 125, 133, 133, 139, 139, 141, 145, 145, 147, 147, 149, 156, 156, 159, 159, 166, 167, 169, 169, 175, 175, 187, 189, 199, 215, 219, 221, 222, 222, 230, 230, 230, 230, 232, 239, 239, 239], "ζ = 1/2": [36, 36, 36, 36, 59, 59, 59, 59, 64, 64, 72, 72, 81, 81, 81, 81, 93, 93, 105, 105, 105, 105, 118, 118, 118, 118, 121, 121, 125, 125, 141, 141, 141, 141, 141, 141, 144, 144, 144, 144, 159, 159, 159, 159, 171, 171, 171, 171, 172, 172, 188, 188, 208, 208, 220, 220, 227, 227, 227, 227, 234, 234, 234, 234, 236, 236]}}, "density_of_states": {"bin_width_cm-1": 20, "percent_of_modes": [0, 2, 7, 8, 10, 13, 13, 13, 11, 4, 4, 12, 3]}, "mean_frequency_cm-1": 139, "mean_frequency_by_element_cm-1": {"Na": 150, "Mn": 174, "Se": 115}, "debye_temperature_of_the_mean_frequency_K": 268, "widest_gap_cm-1": 0, "zero_point_energy_meV_per_atom": 25.9, "vibrational_free_energy_meV_per_atom": {"50 K": 25, "100 K": 20, "200 K": -3, "298 K": -37, "600 K": -185, "1000 K": -442}, "vibrational_entropy_J_per_K_mol_atoms": {"50 K": 5.0, "100 K": 14.4, "200 K": 28.7, "298 K": 38.0, "600 K": 55.0, "1000 K": 67.7}, "isochoric_heat_capacity_J_per_K_mol_atoms": {"50 K": 9.2, "100 K": 17.8, "200 K": 22.7, "298 K": 23.9, "600 K": 24.7, "1000 K": 24.8}, "isochoric_specific_heat_at_298_K_J_per_g_K": 0.516, "mean_on_site_force_constant_N_per_m": {"Na": 34, "Mn": 114, "Se": 77}, "rms_displacement_along_one_axis_at_298_K_Å": {"Na": 0.163, "Mn": 0.12, "Se": 0.132}, "rms_displacement_along_one_axis_at_0_K_Å": {"Na": 0.076, "Mn": 0.049, "Se": 0.05}, "rms_displacement_by_axis_at_298_K_Å": {"Na": {"c": 0.17, "perpendicular to c": 0.16}, "Mn": {"c": 0.126, "perpendicular to c": 0.117}, "Se": {"c": 0.137, "perpendicular to c": 0.129}}}, "ground_state": {"method": "r²SCAN+rVV10", "program": "dft", "energy_above_hull_meV_per_atom": 0, "magnetic_order": "antiferromagnetic"}, "notes_on_the_results": {"notes": ["The zone's boundary is listed only where a wave doubles the cell. The softest mode there has 62% of its kinetic energy on Se, 23% on Na and 14% on Mn, and moves the atoms mostly perpendicular to c.", "The spectrum has no gap wider than 6 cm⁻¹.", "The forces are those of its calculated antiferromagnetic order at 0 K."]}, "run_times": {"this_property": ["r²SCAN+rVV10 single point, 323 runs (spin-polarised): from 46 s (44 atoms, 32 k-points) to 2.8 min (88 atoms, 16 k-points) on 16 vCPUs (AMD EPYC), summing to 9.9 h.", "PBEsol+U single point, 2 runs (44 atoms, spin-polarised): 21 s (16 k-points) and 45 s (45 k-points) on 16 vCPUs (AMD EPYC).", "PBEsol+U relaxation (44 atoms, 16 k-points, spin-polarised, 5 steps): 36 s on 16 vCPUs (AMD EPYC).", "PBEsol+U single point with band energies, 2 runs (44 atoms, 45 k-points, spin-polarised): 47 s (bands at 5 k-points) and 2.1 min (bands at 49 k-points) on 16 vCPUs (AMD EPYC).", "PBEsol+U DFPT permittivity and Born charges with their ground state (44 atoms, 3×3×3 k-mesh, further k-points of its own for the field's response, spin-polarised): 9.2 min on 16 vCPUs (AMD EPYC).", "phonopy, phonon spectrum and thermal properties from given force constants (22 atoms): 8 s on 4 vCPUs (AMD EPYC).", "phonopy, phonon density of states from given force constants (22 atoms): 3 s on 4 vCPUs (AMD EPYC).", "phonopy, phonon dispersion from given force constants (22 atoms): 2 s on 4 vCPUs (AMD EPYC).", "Together these used 162 vCPU-hours."]}}